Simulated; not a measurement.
{"formula": "SrRh2F11", "space_group": "I4/mcm", "property": "band gap", "method": {"name": "HSE06, without phonons or spin–orbit coupling", "program": "dft", "known_error": "In our one test on a magnet of a 4d or 5d metal HSE06's gap was about 2 eV wider than the measured one, and in 44 magnetic insulators of 3d metals it missed by 0.7 eV on average."}, "notes": ["The least direct gap is taken within one spin.", "An atomic sphere holds only a third to three quarters of a 4d or 5d ion's spin.", "Coordinates of k are in the reciprocal axes of the conventional cell.", "The remaining notes are on the crystal's structure and ground state.", "r²SCAN can choose the wrong magnetic order, or give one to a crystal that really has none."], "caution": "The crystal's structure or ground state is in some doubt; see the notes after the results.", "structure": {"cell": {"a": 8.948, "c": 10.621}, "sites": [["Sr", "4a", 0, 0, 0.25], ["Rh", "8h", 0.1573, 0.6573, 0], ["F", "4d", 0, 0.5, 0], ["F", "8h", 0.3017, 0.8017, 0], ["F", "32m", 0.0551, 0.2339, 0.3746]], "relaxed_in": "r²SCAN", "starting_structure": "a calculated one from the Alexandria database"}, "values": {"band_gap_eV": 0.52, "gap_type": "indirect, but nearly direct", "valence_top_at": "Γ", "conduction_bottom_at": "zone-boundary point k = (0.5, 0.5, 0)", "least_direct_gap_eV": 0.54, "least_direct_gap_at": "zone-boundary point k = (0.5, 0.5, 0)", "sizes_of_the_largest_moments_within_atomic_spheres_μB": {"Rh": 0.86, "F": 0.16}}, "ground_state": {"method": "r²SCAN", "program": "dft", "energy_above_hull_meV_per_atom": 20, "band_gap_eV": 0.11, "magnetic_order": "ferromagnetic", "kind_of_order_is_decided_in_this_method": false}, "notes_on_the_results": {"notes": ["Both edges belong to the minority spin.", "The remaining notes are on the crystal's structure and ground state.", "The magnetic order is undecided, since no other order was obtained on this structure.", "A distortion to a lower symmetry shifts atoms by up to 0.06 Å, which is averaged out in the structure that is given.", "The ground state leaves out spin–orbit coupling, which is strong on Rh, and can change or remove the moments, and with them the order and any gap."]}, "run_times": {"this_property": ["HSE06 single point with band energies, 2 runs (28 atoms, 16 k-points, spin-polarised): 2.8 min (bands at 3 k-points) and 3.1 min (bands at 5 k-points) on 16 vCPUs (AMD EPYC).", "PBEsol+U single point, 2 runs (28 atoms, 2×2×2 k-mesh, spin-polarised): 40 s to 4.0 min each on 4 vCPUs (AMD EPYC).", "PBEsol+U search for the lowest filling of the orbitals (28 atoms, 2×2×2 k-mesh, spin-polarised, light settings): 18 min on 4 vCPUs (AMD EPYC).", "PBEsol+U single point, 3 runs (28 atoms, 2×2×2 k-mesh, spin-polarised): 15 to 52 s each on 4 vCPUs (AMD EPYC), summing to 86 s.", "HSE06 single point with band energies (28 atoms, 16 k-points, bands at 3 k-points, spin-polarised): 5.0 min on 16 vCPUs (AMD EPYC).", "Together these used 4.5 vCPU-hours."]}}